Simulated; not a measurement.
{"material": "amorphous SiO₂/largely crystalline HfO₂ with an oxide layer of 50% Al and 50% Be, at 3.6×10¹⁴ cations/cm²", "family": "thinner and thicker dipole layers between amorphous silica and largely crystalline hafnia", "design": {"dopant": "Be", "codopant": "Al", "share": 50, "cations": 4}, "added_cations_1e14_per_cm2": {"Al": 1.81, "Be": 1.81}, "method": "Learned potentials made this structure. NEP89 quenched the two films, and PET-MAD relaxed them, and then, with every mass set to 25 u, melted the middle of the stack at 5000 K, held it at 3200 K for 4.5 ps, cooled it to 1400 K in 9 ps and then to 100 K, and relaxed it. r²SCAN at 500 eV (PAW, Γ point, dipole correction) then relaxed it for up to 12 steps, towards 0.12 eV/Å. Atoms tagged 0 stayed where the potentials put them, and those tagged 2 moved as one body. The undoped stacks' and crystalline oxides' values were calculated beforehand in the DFT code, with the same PAW files. A threshold shift is the vacuum step of a blank, which is the same stack with a layer of HfO₂, less this stack's. The blank's layer has as many cations as this one. What HSE06 adds to the blank is taken from a blank with eight. No cell was tested for whether bonds still join the silica to the hafnia.", "check_against_measurements": "At this dose the method failed its check. With La, Al and Y, mean shifts from the blank were 0.165 V off, where predicting no shift gives 0.166, though the three came out in the measured order. From the stack with no layer, which wasn't the check's zero, they were 0.05 V off. The measured values were interpolated or scaled from other doses, and the other elements and quantities are unchecked at this one. Measured with Al alone, in other stacks: +40 mV for each 10¹⁴/cm² (Suarez-Segovia et al., IEEE Electron Device Letters), and +0.12 V for 0.56 nm of its oxide (Zheng et al., IEEE Transactions on Electron Devices, 2022). No measured shift was compared for Be.", "limits": "There is no silicon channel, gate metal or fixed charge, and the layer was put at the interface by hand. The potentials have no explicit long-range electrostatics. PET-MAD's energies favour large dipoles more than r²SCAN's do, so it probably exaggerates differences between layers. The slab's free faces can set its gap. The melt's height is fixed by an assumed volume for each oxide, which the added thickness mostly repeats.", "note": "This is one small glass. Its step scatters from glass to glass by 0.6 to 1.2 V, depending on the layer, so only the mean of many is a prediction. A state's shares are as the DFT code divides it among the atoms, and another division would give other shares.", "zero_of_the_shifts": "The blank only adds HfO₂ to HfO₂, which should shift nothing, yet its vacuum step lies 0.21 ± 0.05 V from that of the stack with no layer, for an unknown cause. So the zero of these shifts is unsure by about that much, and those from the blank were mostly more negative than the measured ones.", "threshold_shift_of_all_cells_V": {"mean": 0.135, "standard_error": 0.071, "cells": 126, "mean_from_the_stack_with_no_layer": 0.341}, "r2SCAN": {"vacuum_step_hafnia_less_silica_eV": -0.994, "slab_gap_eV": 4.156, "highest_filled_state_shares": {"O": 0.96, "Si": 0.0, "Hf": 0.04, "Al": 0.0, "Be": 0.0}, "lowest_empty_state_shares": {"O": 0.39, "Si": 0.0, "Hf": 0.6, "Al": 0.0, "Be": 0.0}, "threshold_shift_V": -0.276, "largest_force_left_eV_per_angstrom": 0.1, "dopants": {"Al": {"effective_coordination_number": 4.35, "oxygen_bond_angstrom": 1.799, "share_of_its_oxygens_on_Si": 0.62, "share_of_its_oxygens_on_Hf": 0.75}, "Be": {"effective_coordination_number": 3.42, "oxygen_bond_angstrom": 1.59, "share_of_its_oxygens_on_Si": 0.0, "share_of_its_oxygens_on_Hf": 1.0}}, "Si_O_Si_bridges": 42, "oxygens_on_one_Si": 12, "O_O_bonds": 0}, "structure_from_the_learned_potentials": {"cell_angstrom": [10.5, 10.5, 27.0], "elements": "O O Si Si O O O O O Si O O O Si Si Si O O Si O Si O O Si O Si O Si O O O O O O O Si Si O Si O Si Si Si O O O Si Si O Si O O O O Si O O Si O O O O O O Si O O O O O Si O Hf O O O O Hf Hf Hf O O O O O Hf O Hf O Hf O O O O Hf Hf O O Hf O O O Hf Hf Hf O O O O Hf O O Hf O O Hf Hf O O O O O O O O Hf O Hf O O O O Hf O O O Hf Hf O Hf O O Hf O O Al Be O O O Al Be O", "tags": "010111000101001111101011001110110110000000100001010000011011101101010011221212221111212121112222121211121222112221121122122111121112122122211212111111111", "positions_angstrom": [[4.548, 9.423, 6.095], [9.828, 3.466, 9.163], [1.286, 8.733, 8.704], [0.688, 2.664, 9.504], [4.891, 4.456, 12.915], [3.186, 0.715, 10.092], [8.358, 1.677, 8.266], [8.595, 7.397, 7.559], [8.01, 4.345, 7.371], [4.797, 6.153, 10.038], [7.079, 8.586, 5.606], [0.7, 1.606, 10.725], [4.397, 6.359, 8.482], [4.321, 5.8, 6.986], [5.443, 8.45, 12.102], [1.445, 8.824, 14.579], [8.654, 8.32, 9.979], [9.99, 5.88, 13.544], [0.285, 6.925, 12.61], [0.946, 1.65, 8.248], [9.337, 7.208, 8.978], [2.76, 8.645, 8.017], [5.872, 1.224, 9.47], [4.819, 2.916, 12.488], [8.089, 6.135, 5.379], [7.242, 4.876, 6.026], [7.702, 6.513, 11.784], [4.326, 1.73, 9.614], [7.04, 8.921, 12.096], [6.336, 0.711, 5.124], [5.155, 7.537, 10.791], [3.473, 5.562, 10.768], [6.229, 2.314, 7.163], [4.528, 9.742, 12.064], [6.236, 2.284, 13.061], [0.662, 1.818, 6.637], [0.393, 9.435, 6.03], [3.767, 2.085, 8.097], [6.037, 2.273, 5.565], [2.039, 2.406, 6.061], [8.977, 3.139, 7.834], [6.831, 1.205, 8.163], [1.794, 0.373, 10.858], [0.237, 0.528, 5.731], [6.647, 10.227, 7.542], [4.456, 2.57, 5.424], [3.451, 2.866, 6.68], [8.27, 8.023, 11.534], [1.895, 8.942, 5.588], [2.017, 4.926, 11.055], [9.952, 2.892, 6.552], [6.951, 3.549, 5.054], [3.434, 4.455, 6.962], [9.718, 8.455, 5.436], [8.378, 7.651, 5.971], [4.493, 2.76, 10.903], [1.707, 3.902, 9.822], [3.227, 8.516, 6.443], [8.213, 1.104, 13.93], [0.958, 6.152, 11.352], [2.029, 0.265, 12.424], [3.613, 6.975, 6.115], [1.949, 4.045, 12.408], [6.156, 5.236, 10.081], [6.135, 9.835, 6.045], [8.808, 5.798, 9.595], [0.512, 7.299, 8.881], [9.718, 8.107, 12.269], [0.296, 9.447, 7.643], [5.799, 5.492, 6.42], [7.68, 5.322, 10.676], [1.29, 9.508, 10.119], [1.561, 0.123, 20.417], [5.396, 8.878, 19.937], [1.459, 7.603, 13.515], [0.192, 0.127, 21.889], [4.01, 9.436, 17.177], [9.398, 1.873, 21.517], [1.56, 7.123, 20.415], [9.398, 8.872, 21.519], [5.904, 5.384, 15.778], [1.362, 8.178, 16.101], [2.876, 9.585, 14.516], [0.456, 5.019, 16.108], [5.441, 7.126, 21.896], [2.143, 5.948, 16.598], [8.252, 0.123, 21.945], [7.8, 8.542, 17.237], [2.673, 1.873, 20.133], [5.671, 5.401, 17.752], [3.641, 2.089, 13.381], [8.79, 10.125, 16.393], [0.193, 7.126, 21.89], [8.252, 3.624, 21.944], [4.145, 8.872, 21.52], [6.809, 7.124, 20.422], [9.314, 1.899, 16.998], [0.145, 5.379, 19.932], [5.661, 1.826, 17.802], [7.921, 1.874, 20.133], [5.112, 0.087, 14.416], [6.987, 0.207, 18.226], [9.278, 5.557, 15.316], [1.56, 3.624, 20.416], [4.678, 8.845, 15.396], [8.252, 7.122, 21.946], [5.441, 0.125, 21.894], [7.921, 5.374, 20.132], [3.878, 2.282, 17.305], [8.412, 3.025, 13.123], [7.923, 8.873, 20.133], [5.441, 3.625, 21.896], [4.145, 5.373, 21.522], [10.334, 2.607, 13.736], [3.645, 7.034, 15.691], [4.146, 1.872, 21.522], [9.868, 0.915, 15.097], [6.522, 8.578, 15.856], [0.146, 8.878, 19.933], [5.395, 5.378, 19.938], [8.085, 4.125, 14.639], [0.192, 3.625, 21.888], [3.0, 3.624, 21.944], [0.237, 9.842, 14.411], [8.836, 7.112, 16.408], [0.638, 1.96, 17.737], [3.704, 4.983, 17.557], [6.81, 0.122, 20.422], [1.675, 3.575, 18.209], [6.67, 7.067, 18.257], [6.734, 1.556, 16.127], [3.0, 0.123, 21.944], [4.608, 5.718, 14.391], [0.145, 1.878, 19.931], [2.674, 8.874, 20.129], [1.402, 0.172, 18.242], [9.397, 5.373, 21.518], [6.809, 3.624, 20.422], [5.394, 1.879, 19.938], [1.873, 3.073, 14.081], [6.478, 3.624, 18.213], [3.0, 7.123, 21.943], [2.267, 8.949, 17.779], [2.673, 5.374, 20.131], [2.87, 4.602, 14.975], [3.608, 0.166, 13.227], [3.152, 3.526, 17.715], [1.203, 1.819, 15.766], [8.088, 3.946, 11.411], [1.942, 7.055, 18.289], [6.497, 1.126, 14.435], [8.011, 0.852, 17.058], [5.089, 7.572, 13.506]]}, "structure_after_r2SCAN": {"cell_angstrom": [10.5, 10.5, 27.0], "elements": "O O Si Si O O O O O Si O O O Si Si Si O O Si O Si O O Si O Si O Si O O O O O O O Si Si O Si O Si Si Si O O O Si Si O Si O O O O Si O O Si O O O O O O Si O O O O O Si O Hf O O O O Hf Hf Hf O O O O O Hf O Hf O Hf O O O O Hf Hf O O Hf O O O Hf Hf Hf O O O O Hf O O Hf O O Hf Hf O O O O O O O O Hf O Hf O O O O Hf O O O Hf Hf O Hf O O Hf O O Al Be O O O Al Be O", "tags": "010111000101001111101011001110110110000000100001010000011011101101010011221212221111212121112222121211121222112221121122122111121112122122211212111111111", "positions_angstrom": [[4.548, 9.423, 6.095], [9.857, 3.453, 9.153], [1.286, 8.733, 8.704], [0.709, 2.645, 9.506], [5.122, 4.348, 12.868], [3.203, 0.684, 10.052], [8.358, 1.677, 8.266], [8.595, 7.397, 7.559], [8.01, 4.345, 7.371], [4.89, 6.097, 10.004], [7.079, 8.586, 5.606], [0.721, 1.578, 10.726], [4.397, 6.359, 8.482], [4.321, 5.8, 6.986], [5.557, 8.378, 12.056], [1.638, 8.67, 14.505], [8.687, 8.279, 9.992], [10.168, 5.724, 13.488], [0.418, 6.804, 12.558], [0.946, 1.65, 8.248], [9.352, 7.189, 8.968], [2.76, 8.645, 8.017], [5.882, 1.198, 9.465], [4.998, 2.811, 12.453], [8.089, 6.135, 5.379], [7.242, 4.876, 6.026], [7.763, 6.428, 11.773], [4.341, 1.706, 9.598], [7.151, 8.851, 12.123], [6.336, 0.711, 5.124], [5.291, 7.474, 10.739], [3.598, 5.48, 10.76], [6.229, 2.314, 7.163], [4.622, 9.656, 11.987], [6.418, 2.138, 12.969], [0.662, 1.818, 6.637], [0.393, 9.435, 6.03], [3.767, 2.085, 8.097], [6.037, 2.273, 5.565], [2.039, 2.406, 6.061], [8.977, 3.139, 7.834], [6.831, 1.205, 8.163], [1.837, 0.359, 10.861], [0.237, 0.528, 5.731], [6.647, 10.227, 7.542], [4.456, 2.57, 5.424], [3.451, 2.866, 6.68], [8.359, 7.933, 11.547], [1.895, 8.942, 5.588], [2.144, 4.841, 11.03], [9.952, 2.892, 6.552], [6.951, 3.549, 5.054], [3.434, 4.455, 6.962], [9.718, 8.455, 5.436], [8.378, 7.651, 5.971], [4.55, 2.708, 10.894], [1.784, 3.833, 9.801], [3.227, 8.516, 6.443], [8.436, 0.96, 13.794], [1.064, 6.047, 11.28], [2.156, 0.29, 12.419], [3.613, 6.975, 6.115], [2.121, 3.971, 12.384], [6.238, 5.163, 10.017], [6.135, 9.835, 6.045], [8.862, 5.764, 9.567], [0.512, 7.299, 8.881], [9.825, 7.966, 12.248], [0.296, 9.447, 7.643], [5.799, 5.492, 6.42], [7.752, 5.252, 10.647], [1.305, 9.495, 10.132], [1.961, -0.03, 20.316], [5.796, 8.724, 19.836], [1.629, 7.472, 13.415], [0.593, -0.026, 21.788], [4.239, 9.281, 17.102], [9.798, 1.72, 21.416], [1.96, 6.97, 20.314], [9.798, 8.718, 21.418], [6.203, 5.312, 15.685], [1.572, 8.019, 16.017], [3.068, 9.438, 14.429], [0.715, 4.825, 15.983], [5.841, 6.973, 21.795], [2.418, 5.738, 16.548], [8.653, -0.03, 21.844], [8.055, 8.404, 17.113], [3.073, 1.72, 20.032], [6.012, 5.248, 17.669], [3.838, 1.996, 13.369], [9.052, 9.957, 16.243], [0.594, 6.973, 21.789], [8.653, 3.47, 21.843], [4.545, 8.718, 21.42], [7.21, 6.97, 20.321], [9.612, 1.707, 16.917], [0.546, 5.226, 19.831], [6.017, 1.683, 17.707], [8.321, 1.72, 20.032], [5.309, -0.032, 14.334], [7.34, 0.047, 18.13], [9.497, 5.365, 15.262], [1.96, 3.47, 20.315], [4.889, 8.725, 15.317], [8.652, 6.969, 21.845], [5.841, -0.028, 21.793], [8.322, 5.221, 20.032], [4.237, 2.123, 17.218], [8.617, 2.888, 13.024], [8.324, 8.719, 20.032], [5.842, 3.472, 21.795], [4.545, 5.219, 21.421], [10.538, 2.495, 13.658], [3.866, 6.895, 15.639], [4.546, 1.719, 21.422], [10.101, 0.784, 14.981], [6.738, 8.457, 15.77], [0.546, 8.724, 19.832], [5.795, 5.225, 19.837], [8.303, 3.925, 14.58], [0.593, 3.471, 21.787], [3.4, 3.471, 21.843], [0.442, 9.694, 14.308], [9.09, 6.967, 16.281], [0.945, 1.807, 17.639], [4.051, 4.826, 17.464], [7.21, -0.031, 20.321], [2.027, 3.424, 18.075], [7.02, 6.904, 18.165], [7.039, 1.366, 16.015], [3.401, -0.03, 21.843], [4.855, 5.607, 14.343], [0.546, 1.725, 19.83], [3.074, 8.72, 20.028], [1.731, 0.049, 18.14], [9.797, 5.22, 21.417], [7.209, 3.47, 20.321], [5.794, 1.725, 19.837], [2.067, 2.97, 14.042], [6.85, 3.482, 18.096], [3.4, 6.97, 21.842], [2.496, 8.782, 17.674], [3.073, 5.22, 20.03], [3.152, 4.454, 14.931], [3.76, 0.084, 13.188], [3.508, 3.373, 17.591], [1.464, 1.656, 15.655], [8.182, 3.875, 11.358], [2.26, 6.883, 18.201], [6.73, 0.965, 14.322], [8.313, 0.669, 16.942], [5.231, 7.476, 13.439]]}, "run_times": ["melt and quench of 2 cells with the learned potential PET-MAD, 64 runs (153 atoms): 2,022 to 5,559 s each on 4 vCPUs (AMD EPYC, Intel Xeon).", "r²SCAN relaxation, 128 runs (153 atoms): 87 to 717 s each on 16 vCPUs (AMD EPYC, Intel Xeon).", "HSE06 single point, 4 runs (153 atoms): 352 to 826 s each on 16 vCPUs (AMD EPYC, Intel Xeon)."]}